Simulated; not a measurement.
{"formula": "C6H8N2O6", "space_group": "P-1", "property": "orbital make-up of the electronic states", "method": {"name": "r²SCAN+rVV10, with Löwdin's projections of the states", "program": "our DFT code", "known_error": "In our tests on 61 crystals, our DFT code and VASP agreed within 0.05 eV on a centre and 1 point on a share nine times in ten, but another choice of orbitals often changes a share by 10 to 60% of itself, and typically moves a centre by 0.1 eV, or by 0.3 for an early metal's d and 0.7 for a metal's p."}, "notes": ["Our DFT code projects the states on free atoms' orbitals, made orthogonal by Löwdin's method, and our own script averages over energy, so counts and shares are approximate.", "A shell's centre is the mean energy of the middle 80% of its filled states, over all its element's atoms, and its marks are the means around their 10% and 90% points. Its count includes its share of the bonds, so a formally empty shell has one too.", "What a shell has below the lowest energy that is counted, as in the 2s bands of N, O and F, is left out, so its count can be short.", "Energies are from the valence-band top, and states are counted down to −12 eV. A shell may have gaps between its marks, so its centre is a mean and needn't be a level. Weight in a distant band can pull a mark far out, and the centre too.", "The shares of the highest filled and the lowest empty state are means over any states that are degenerate with them. Those within 0.3 eV can differ, since a flatter band nearby can outweigh that state.", "The rest of the states lies in shells that aren't named, such as most elements' outer s, or in no orbital, as between the atoms.", "The remaining notes are on the crystal's structure and ground state.", "In a crystal of molecules, the gap in r²SCAN+rVV10 was typically 35 to 45% narrower than by G₀W₀ in our tests."], "values": {"filled_shells": {"C 2p": {"electrons_per_atom": 2.2, "centre_eV": -5.03, "lower_mark_eV": -9.2, "upper_mark_eV": -1.1}, "H 1s": {"electrons_per_atom": 0.5, "centre_eV": -6.37, "lower_mark_eV": -9.6, "upper_mark_eV": -3.0}, "O 2p": {"electrons_per_atom": 4.8, "centre_eV": -3.24, "lower_mark_eV": -7.5, "upper_mark_eV": -0.6}, "N 2p": {"electrons_per_atom": 3.5, "centre_eV": -3.45, "lower_mark_eV": -8.9, "upper_mark_eV": -0.4}}, "shares_within_0.3_eV_of_the_valence_band_top_percent": {"O 2p": 49, "N 2p": 31, "C 2p": 11, "H 1s": 1, "the rest": 8}, "shares_within_0.3_eV_of_the_conduction_band_bottom_percent": {"C 2p": 47, "N 2p": 33, "O 2p": 17, "the rest": 3}, "shares_of_the_highest_filled_state_percent": {"O 2p": 55, "N 2p": 27, "C 2p": 10, "H 1s": 1, "the rest": 8}, "shares_of_the_lowest_empty_state_percent": {"C 2p": 48, "N 2p": 31, "O 2p": 19, "the rest": 3}}, "structure": {"cell": {"a": 6.276, "b": 7.268, "c": 9.712, "alpha": 100.7, "beta": 95.54, "gamma": 112.83}, "sites": [["C", "2i", 0.0363, 0.0397, 0.1871], ["C", "2i", 0.2041, 0.1303, 0.8754], ["C", "2i", 0.2116, -0.0035, 0.2528], ["C", "2i", 0.2865, 0.3779, 0.2323], ["C", "2i", 0.3724, 0.868, 0.6165], ["C", "2i", 0.4267, 0.1622, 0.3089], ["H", "2i", 0.0545, 0.7196, 0.5042], ["H", "2i", 0.1435, 0.7081, 0.9308], ["H", "2i", 0.2076, 0.1766, 0.5743], ["H", "2i", 0.1813, 0.8418, 0.2594], ["H", "2i", 0.2271, 0.5313, 0.9408], ["H", "2i", 0.2843, 0.4155, 0.6025], ["H", "2i", 0.3191, 0.5323, 0.2222], ["H", "2i", 0.5204, 0.1879, 0.9719], ["O", "2i", 0.1698, 0.2812, 0.5419], ["O", "2i", 0.2011, 0.6974, 0.5451], ["O", "2i", 0.2505, 0.306, 0.8643], ["O", "2i", 0.2421, 0.6661, 0.9918], ["O", "2i", 0.3472, 0.0694, 0.9386], ["O", "2i", 0.3797, 0.0414, 0.6275], ["N", "2i", 0.0731, 0.2299, 0.176], ["N", "2i", 0.4646, 0.3526, 0.299]], "relaxed_in": "r²SCAN+rVV10", "starting_structure": "a measured one from the Crystallography Open Database"}, "ground_state": {"method": "r²SCAN+rVV10", "program": "our DFT code", "energy_above_hull_meV_per_atom": 162, "magnetic_order": "none"}, "notes_on_the_results": {"notes": ["The remaining notes are on the crystal's structure and ground state.", "Its volume ends 9% smaller and its cell's c ends 9% shorter than in the measured structure from which it began. The calculation leaves out thermal and zero-point expansion."]}, "run_times": {"this_property": ["Our DFT code, r²SCAN+rVV10 single point with density of states (44 atoms, 60 k-points, 540-point k-mesh for the density of states): 89 s on 16 vCPUs (AMD EPYC)."]}}